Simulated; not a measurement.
{"formula": "Y3IrAu2", "space_group": "P4/mmm", "property": "optical response and colour of a metal", "method": {"name": "r²SCAN", "program": "dft", "known_error": "In our tests on 21 metals, its reflectance near 633 nm missed the measured one by 4 percentage points in the median, but by 19 to 28 in copper, TiN and AuAl₂, and in an earlier test by 38 in VN."}, "notes": ["The spectrum is that of independent particles, without local fields or spin–orbit coupling. The free electrons' damping isn't calculated, but taken as 0.1 eV. The transitions between bands are smeared by 0.1 eV, and their lifetimes, which would smooth peaks and dips, are left out.", "A reflectance is a flat surface's at normal incidence, and the colour is that of its mirror reflection in daylight. They and ε are means over polarisations. The film is free-standing and has that mean ε, and the sunlight is AM1.5G. The sphere is far smaller than the wavelength, and a value for a range is a mean over photon energy. The dip is the lowest clear local minimum from 390 to 750 nm, and its place is only rough.", "r²SCAN puts the filled d bands of Au too high, so any transitions from them begin too low, in a true metal by some tenths of an eV.", "The lowest plasmon is taken as the first energy at which ε₁ rises through zero with an ε₂ under 2, or under 5 if that zero is sharp. The strongest peak of energy loss can lie far higher. Over 8 eV ε₁ often grazes zero, so the plasmon can be many eV wide, and another zero could have counted. Its energy hasn't been tested against measurement."], "structure": {"cell": {"a": 3.508, "c": 10.719}, "sites": [["Y", "1a", 0, 0, 0], ["Y", "2g", 0, 0, 0.3454], ["Ir", "1d", 0.5, 0.5, 0.5], ["Au", "2h", 0.5, 0.5, 0.1707]], "relaxed_in": "r²SCAN", "starting_structure": "a calculated one from the Alexandria database"}, "values": {"unscreened_plasma_energy_of_free_electrons_eV": 5.35, "least_unscreened_plasma_energy_over_polarisations_eV": 4.54, "polarisation_of_plasmon_and_onset": "across c", "lowest_plasmon_eV": 12.02, "interband_onset_eV": null, "reflectance_percent": {"450 nm": 34, "550 nm": 36, "633 nm": 50, "650 nm": 54}, "permittivity_at_633_nm": {"ε1": -2.9, "ε2": 7.1}, "dip_in_reflectance": {"wavelength_nm": 490, "reflectance_percent": 33}, "interband_ε2": {"0.5 eV": 68, "0.75 eV": 33, "1 eV": 21, "1.25 eV": 10, "1.5 eV": 6.5, "2 eV": 6.8, "3 eV": 8.7, "5 eV": 8.9}, "plasmonic_quality_−ε1/ε2_at_633_nm": 0.41, "colour_CIELAB": {"L*": 68, "a*": 9, "b*": 5, "C*": 10}, "sunlight_absorbed_by_an_opaque_piece_percent": 38, "daylight_through_a_10_nm_film_percent": 51, "width_of_hyperbolic_range_eV": 0.0, "absorption_of_a_small_sphere_in_water_um2_per_um3": {"400 to 700 nm": 26, "700 to 1350 nm": 6.8}, "mean_interband_ε2_from_800_to_2500_nm": 24}, "ground_state": {"method": "r²SCAN", "program": "dft", "energy_above_hull_meV_per_atom": 27, "magnetic_order": "none"}, "notes_on_the_results": {"notes": ["The free electrons' plasma energy is 5.35 eV (5.7 across c and 4.5 along c). The plasmon is given for light polarised across c, where the crystal conducts best. That polarisation's ε₁ first rises through zero at 2.16 eV, but with an ε₂ of 5.3 that is too damped to count as a plasmon. The lowest zero that is sharp, or has little loss, is the plasmon at 12.02 eV.", "Up to 8 eV, the mean ε₂ of the transitions between bands has a local peak of 11 at 4.4 eV. For light polarised across c, the ε₂ of the transitions between bands is already over 1 at 0.3 eV, the lowest energy that is looked at, so no onset is given. A clear window, in which it stays under 1 just above the plasmon, is looked for only where the plasmon lies under 5 eV.", "Between 0.5 and 5 eV, a small sphere of it in water absorbs with its most prominent peak at 1.95 eV, where its cross-section for each volume is 36 μm² per μm³ and ε is −3.2 + 4.6i for the polarisation that absorbs most. By 5 eV that cross-section has risen further, to 51. The sphere's plasmon needs ε₁ near −3.5 and a small ε₂.", "From 4.69 eV to 5.26 eV, ε₁ is negative for one polarisation and positive for another, and that is the widest of several such stretches. But to count as hyperbolic it has to be larger in size than ε₂ in both, and no such range is 0.05 eV wide. Within that stretch it comes nearest at 4.76 eV, where ε is 1.0 + 9.0i across c and −1.3 + 12i along c."]}, "run_times": {"this_property": ["r²SCAN single point with independent-particle optics (6 atoms, 432 k-points, 105 bands, k·p interpolation between the k-points): 60 s on 4 vCPUs (AMD EPYC)."]}}